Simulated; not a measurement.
{"formula": "KNbO(P2O7)", "space_group": "P2_1/c", "property": "relaxed structure and formation energy", "method": {"name": "r²SCAN", "program": "dft", "known_error": "On oxides and halides in our tests, it missed measured formation enthalpies by 0.07 eV per atom and volumes by 1% on average. Its competing phases and elements may have used any of our builds. Put on one zero, their energies agreed within 0.13 meV per atom in nine of ten, but about one magnetic run in fifty ended in another state."}, "notes": ["A learned potential took the relaxation's first steps, and DFT finished it. No distortion of lower symmetry was looked for, except any that an order of spins or orbitals brings, so the crystal may be unstable against one.", "The hull is built from a list of measured and predicted phases of these elements, in the same method. Most of those were relaxed by a learned potential and then loosely by DFT, which in a few left the potential's cell as it was.", "In our tests the cohesive energies of 22 transition metals missed by 0.4 eV per atom on average, and a compound carries its elements' errors in proportion.", "A label such as P1 counts that element's sites, in the structure's order.", "The formation energy is relative to bcc K, bcc Nb, black P (measured enthalpies usually start from red P or else from white P, which lies higher) and O₂ molecules.", "A real form can lie above another if it is made at high pressure or temperature. DFT can also misrank two forms, as r²SCAN puts rutile above anatase, and hcp Co above bcc.", "In a wide-gap oxide of Ti, V, Nb, Ta, Mo or W, the gap in r²SCAN is typically 0 to 15% below the measured edge of absorption, by our tests."], "values": {"formation_energy_eV_per_atom": -2.587, "energy_above_hull_meV_per_atom": 8, "cohesive_energy_eV_per_atom": 5.65, "band_gap_eV": 3.96, "gap_is_direct": true, "least_direct_gap_eV": 3.96, "density_g_per_cm3": 2.97, "volume_Å3_per_atom": 15.0, "magnetic_order": "none", "dimensions_of_bonding": 3, "is_polar": false, "nearest_neighbours_Å": {"P–O": 1.48, "Nb–O": 1.72, "K–O": 2.61}, "neighbours": {"K": "9 O at 2.61 to 3.37 Å [1 more O at 3.49 Å]", "Nb": "6 O (1 at 1.72 and 5 at 2.01 to 2.26 Å) [NbO₆ octahedron, uneven bonds, angles 80 to 99°]", "P1 and P2": "4 O at 1.48 to 1.62 Å", "O1": "2 P at 1.60 and 1.62 Å (132° apart) and 1 K at 2.96 Å", "O2 and O7": "1 P at 1.53 to 1.54 Å, 1 Nb at 2.01 to 2.03 Å (P–O–Nb 146 to 149°) and 1 K at 2.90 to 3.06 Å", "O3": "1 P at 1.48 Å and 3 K (1 at 2.61, 1 at 2.90 and 1 at 3.37 Å)", "O4 and O5": "1 P at 1.53 Å and 1 Nb at 2.01 to 2.02 Å (P–O–Nb 146 to 154°)", "O6": "1 P at 1.49 Å, 1 Nb at 2.26 Å (P–O–Nb 157°) and 1 K at 3.13 Å", "O8": "1 Nb at 1.72 Å and 2 K at 2.87 and 3.15 Å"}, "shortest_distances_of_other_pairs_Å": {"K–P": 3.52, "K–Nb": 3.9}, "lowest_mixture_of_other_formulas": [{"formula": "NbO(PO4)", "space_group": "P2_1/c", "share_of_atoms": 0.583, "formation_energy_eV_per_atom": -2.694, "structure_is_from": "the Materials Project"}, {"formula": "KPO3", "space_group": "P2_1/c", "share_of_atoms": 0.417, "formation_energy_eV_per_atom": -2.45, "structure_is_from": "the Materials Project"}], "energy_above_that_mixture_meV_per_atom": 5}, "measured": ["Measured at an unlisted temperature: a = 5.171 Å, b = 11.843 Å, c = 12.735 Å and β = 112.97° (Doklady Akademii Nauk SSSR 250, 96, 1980; COD 1530297). The relaxed volume is 0.3% larger. In the measured cell, the relaxed fractional coordinates put every atom within 0.05 Å of its measured place.", "Measured: volume 14.96 Å³/atom (diffraction)."], "structure": {"cell": {"a": 5.174, "b": 11.831, "c": 12.78, "beta": 113.04}, "sites": [["K", "4e", 0.1742, 0.1351, 0.4447], ["Nb", "4e", 0.4124, 0.1229, 0.1701], ["P", "4e", 0.1086, 0.6898, 0.8506], ["P", "4e", 0.1131, 0.0626, 0.8637], ["O", "4e", 0.0611, 0.1724, 0.7848], ["O", "4e", 0.0636, 0.2186, 0.1203], ["O", "4e", 0.1344, 0.5835, 0.9145], ["O", "4e", 0.177, 0.517, 0.6543], ["O", "4e", 0.2622, 0.5239, 0.3179], ["O", "4e", 0.2805, 0.1046, 0.9806], ["O", "4e", 0.3903, 0.7411, 0.8622], ["O", "4e", 0.4833, 0.6443, 0.186]], "relaxed_in": "r²SCAN", "before_relaxation": {"source": "a measured one from the Crystallography Open Database", "space_group": "P2_1/c", "cell": {"a": 5.171, "b": 11.843, "c": 12.735, "beta": 112.97}, "sites": [["K", "4e", 0.1769, 0.1335, 0.4458], ["Nb", "4e", 0.4103, 0.1219, 0.1693], ["P", "4e", 0.1097, 0.6913, 0.8505], ["P", "4e", 0.1153, 0.063, 0.864], ["O", "4e", 0.0623, 0.173, 0.7854], ["O", "4e", 0.0665, 0.22, 0.1205], ["O", "4e", 0.1413, 0.5846, 0.9142], ["O", "4e", 0.1726, 0.5173, 0.6529], ["O", "4e", 0.2663, 0.5209, 0.3185], ["O", "4e", 0.2813, 0.1031, 0.98], ["O", "4e", 0.3902, 0.7432, 0.8617], ["O", "4e", 0.4896, 0.6422, 0.1875]]}}, "notes_on_the_results": {"notes": ["Through its 6 O, Nb shares corners with 5 P. Through its 4 O, P1 shares corners with 2 Nb and 1 P (P–O–P 132°). Through its 4 O, P2 shares corners with 3 Nb and 1 P (P–O–P 132°). That count leaves out K.", "The crystal lies 8 meV per atom above another structure of this formula, one from OQMD in space group C2/m. That structure has a formation energy of −2.595 eV per atom and 15.0 Å³ per atom, and is listed with 12 atoms in its primitive cell. On its own mesh of k-points, that structure's gap is 3.1 eV in r²SCAN.", "The relaxed crystal is itself among the listed phases, one from the Materials Project, and the Materials Project or the COD lists a sample in its space group.", "No moments survive from a start with parallel spins.", "The band gap is direct, at Γ. The valence bands are as high at a point near k = (0.2, 0, −0.36), to within 0.01 eV. Here k is in the reciprocal axes of the conventional cell."]}, "run_times": {"relaxation_and_ground_state": ["The learned potential PET-MAD, first guess at the structure, which DFT may not use (48 atoms): 17 s on 4 vCPUs (AMD EPYC).", "r²SCAN single point, 2 runs (48 atoms): 20 s (12 k-points, spin-polarised) and 26 s (72 k-points) on 16 vCPUs (AMD EPYC).", "r²SCAN relaxation (48 atoms, 12 k-points, 8 steps): 24 s on 16 vCPUs (AMD EPYC).", "r²SCAN single point with band energies, 3 runs (48 atoms, 12 k-points): from 17 s (bands at 17 k-points) to 40 s (bands at 64 k-points) on 16 vCPUs (AMD EPYC), summing to 77 s.", "Together these used 40 vCPU-minutes."]}}